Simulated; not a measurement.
{"property": "core-level binding energies and their shifts (XPS)", "surface": "bare monoclinic ZrO₂(-111)", "species": "AlMe2Cl (chlorodimethylaluminium), adsorbed whole. Its Al is bonded to 1 O of the surface; its Cl is bonded to 1 Zr of the surface; 1 of its C is bonded to 1 Zr of the surface.", "structure_from": "r²SCAN+rVV10 in our DFT code relaxed it, after a search with a learned potential. It's the lowest structure found in which the adsorbate stays whole, and its reactions, which may lead lower, weren't searched for. In that functional it lies at -2.84 eV from the clean slab and the free adsorbate.", "series": ["Core levels after adsorption of the methylaluminium chlorides on bare monoclinic ZrO₂(-111), changing the number of Cl", "Core levels after adsorption of compounds of Al on bare monoclinic ZrO₂(-111), changing the ligands", "Core levels after adsorption of AlMe2Cl on bare oxides, changing the oxide", "Core levels after adsorption of AlMe2Cl on monoclinic ZrO₂(-111), changing how the surface is ended"], "slab": "The slab was cut from the bulk crystal, with 3 trilayers, of which the lowest is held. Its back is bare and relaxed. Here its cell has 72 O, 36 Zr, Al, 2 C, 6 H and Cl in all, on 1.33 nm², which makes 0.75 of the added species per nm².", "definition": "A binding energy is the energy that takes one electron out of that atom's core shell, with the other electrons relaxed and the nuclei held, as in the main line of an X-ray photoelectron spectrum (XPS). It counts from the clean face's vacuum level, with the substrate's own lines held where they are on the clean face, as spectra are aligned in practice. A measured spectrum counts from the sample's Fermi level, and so lies several eV lower, so it's the distances between the lines here, the substrate's included, that compare with one. A shift is this line less the other, so that a positive one is a higher binding energy. Its initial-state part is the change in the depth of the shell's Kohn–Sham level without a hole, and its final-state part is the rest, which is negative where the hole is better screened. Satellites, multiplets and vibrations are left out.", "method": "Plane-wave PAW DFT in VASP 6.6.1, in r²SCAN, HSE06 and PBEsol, all on that one structure, with a cutoff of 450 eV, real-space projectors, Gaussian smearing of 0.05 eV, the Γ point, and the Coulomb kernel cut off across the vacuum. The PAW files are O, Zr_sv, Al_GW, C, H and Cl_GW. Each energy is the difference of two self-consistent total energies, with and without the hole (ΔSCF). The hole is spherical and has no spin, and the rest of the core is frozen. The runs have no spin. The electron leaves the slab. Our own classical correction turns the thin slab, with a hole in every cell, into a thick solid with one hole. It treats the hole as a charge in a layered dielectric (after Komsa and Pasquarello, Phys. Rev. Lett. 110, 095505, 2013), whose permittivity is the slab's own answer to a field in r²SCAN. With a hole the bands' fillings are held, with few or no empty bands, so VASP's warnings of too few bands and of their order are expected. The energy is minimised until a step gains under 3 meV, or for at most 16 steps (twice, if those still gain over 30), in PBEsol from the ground state's orbitals, and then in each other functional from the last one's. That aims at the state which grows out of the ground state, though where the hole pulls an empty level down, electrons can drift into it. Charges are Bader's, from critic2, and count the hole's own. They're only a rough guide to a shift, since a hole makes its atom's basin swell, and the border between two atoms of one element moves easily. So a species' gain of Bader electrons overstates what the hole draws from the slab, most of all where its atom is bonded to the surface. A bond here is a distance within about 0.4 Å of the sum of two covalent radii.", "scale": "The calculation gives only differences, so each functional is made to match one measured line of each element, which no shift depends on: Al 2p3/2 at 72.7 eV from the Fermi level in aluminium (as given by Preobrajenski et al., 2021), with HSE06 made to match r²SCAN on AlCl3 gas instead; Cl 2p3/2 at 207.39 eV in HCl gas (as given by Beach, 1985); C 1s at 290.84 eV in CH4 gas (as given by Wang and Chong, 2025); Zr 3d5/2 at 178.8 eV from the Fermi level in zirconium (as given by the X-Ray Data Booklet), with HSE06 made to match r²SCAN on ZrCl4 gas instead; O 1s at 539.9 eV in H2O gas (as given by Ozaki et al., 2016). ", "known_errors": "Our lab check was on OH, water and small molecules on oxides, half of them on TiO₂. r²SCAN missed 14 measured shifts between two lines of one element in one sample by 0.30 eV on average, or 11% of their mean size (HSE06 by 0.31 eV and PBEsol by 0.29 eV), and by 1.1 at most, and had the right sign in 14 of the 14 of 0.2 eV or more. It missed 4 distances between lines of unlike elements by 0.34 eV on average, or 0.16% (HSE06 by 0.26 eV and PBEsol by 0.53 eV), and by 0.5 at most. That met our own marks. It had no case like this one, with such a species on this sort of substrate, so these values' errors may be larger. A transition metal's own line in a compound is less sure: r²SCAN missed 6 measured shifts of Ti, Cr, Fe and Co between gases by 0.45 eV on average, or 18% (HSE06 by 0.30 eV). The scale of Al and Zr is set in a metallic crystal, and carries over to other materials less well. On such scales r²SCAN's binding energies of gases were off from measurements by -0.1 to +0.1 eV for Sn, -1.2 to -0.3 eV for Ti, -1.1 to -0.3 eV for Cr, +0.3 to +0.4 eV for Fe and +0.2 to +0.9 eV for Co (at most 0.3%), and no other element was tested. A distance between such a line and another element's has that error too, and shifts between like compounds should be surer. On the molecules by which we chose the PAW files, r²SCAN's shifts differed on average from those of all-electron PySCF, whose whole core relaxes, by 0.15 eV for Al (6%; 6 molecules; 0.09 eV in the final-state part alone), 0.09 eV for Cl (3%; 7 molecules; 0.03 eV in the final-state part alone), 0.05 eV for C (1%; 10 molecules; 0.03 eV in the final-state part alone), 0.05 eV for Zr (2%; 4 molecules; 0.05 eV in the final-state part alone) and 0.03 eV for O (2%; 8 molecules; 0.05 eV in the final-state part alone). In tests on a few insulators and semiconductors, a line moved by 0.03 eV on average and 0.16 at most with the holes twice as far apart, at the same coverage (21 holes, in PBEsol); by 0.03 eV on average and 0.10 at most with a thicker slab (9 holes, in PBEsol); by 0.01 eV on average and 0.08 at most with a finer k-mesh (15 holes, in PBEsol); by 0.03 eV on average and 0.13 at most with a cutoff of 600 eV and exact projectors (9 holes, in r²SCAN). Between our thin slabs of one compound, the distance of the substrate's own lines from each other varies by up to about 0.4 eV (0.7 in SrTiO₃). No shift of a surface species from a free molecule was checked against measurements, and such a one also has the error of the face's vacuum level. The lines are for this coverage, and include the field of the species in the other cells. In three PBEsol tests outside metals, a quarter of the coverage moved a line by 0.14 to 0.37 eV, or 14 to 27% of the species' change to the vacuum level. A line also depends on its structure: bonds 0.02 Å shorter moved one molecule's Hf 4f by 0.22 eV.", "substrate": {"about": "Its own lines are of a hole on one atom near the clean slab's middle, which is only 4 Å under its outermost atoms, moved by their initial-state shifts to the mean of that element's atoms there.", "binding_energy_eV": {"Zr 3d5/2": {"r²SCAN": 186.73, "HSE06": 186.76, "PBEsol": 186.43}, "O 1s": {"r²SCAN": 535.15, "HSE06": 535.18, "PBEsol": 535.34}}, "standard_deviation_of_those_atoms'_levels_in_r²SCAN_eV": {"Zr": 0.09, "O": 0.29}, "electronic_permittivity_in_the_slab's_middle_in_r²SCAN": 4.9, "change_of_the_vacuum_level_from_the_clean_face's_in_r²SCAN_eV": 0.21}, "lines": [{"line": "Al 2p3/2", "atom": "Al1", "which_is": "Al in AlMe2Cl, bonded to 2 C and Cl, and to O of the surface", "atoms_like_it_with_itself": 1, "bond_lengths_ang": {"C": [1.94, 2.01], "Cl": [2.3], "surface O": [1.76]}, "height_over_the_clean_face's_outermost_heavy_atom_ang": 1.6, "binding_energy_eV": {"r²SCAN": 78.23, "HSE06": 78.2, "PBEsol": 78.13}, "shifts": [{"from": "free AlMe2Cl's Al bonded to 2 C and Cl", "eV": {"r²SCAN": -2.22, "HSE06": -2.23, "PBEsol": -2.24}, "initial-state_part_in_r²SCAN_eV": -0.81, "final-state_part_in_r²SCAN_eV": -1.41}], "in_r²SCAN": {"bader_charge_without_and_with_the_hole_e": [2.35, 2.5], "species'_gain_of_bader_electrons_with_the_hole": 0.22, "correction_for_the_hole's_images_already_included_eV": 2.62}}, {"line": "Cl 2p3/2", "atom": "Cl2", "which_is": "Cl in AlMe2Cl, bonded to Al, and to Zr of the surface", "atoms_like_it_with_itself": 1, "bond_lengths_ang": {"Al": [2.3], "surface Zr": [2.72]}, "height_over_the_clean_face's_outermost_heavy_atom_ang": 1.4, "binding_energy_eV": {"r²SCAN": 204.09, "HSE06": 204.09, "PBEsol": 204.09}, "shifts": [{"from": "free AlMe2Cl's Cl bonded to Al", "eV": {"r²SCAN": -1.26, "HSE06": -1.24, "PBEsol": -1.28}, "initial-state_part_in_r²SCAN_eV": 0.26, "final-state_part_in_r²SCAN_eV": -1.52}], "in_r²SCAN": {"bader_charge_without_and_with_the_hole_e": [-0.8, -0.03], "species'_gain_of_bader_electrons_with_the_hole": 0.16, "correction_for_the_hole's_images_already_included_eV": 2.54}}, {"line": "C 1s", "atom": "C3", "which_is": "C in AlMe2Cl, bonded to 3 H and Al, and to Zr of the surface", "atoms_like_it_with_itself": 1, "bond_lengths_ang": {"H": [1.09, 1.1, 1.1], "Al": [2.01], "surface Zr": [2.85]}, "height_over_the_clean_face's_outermost_heavy_atom_ang": 1.9, "binding_energy_eV": {"r²SCAN": 288.57, "HSE06": 288.63, "PBEsol": 288.65}, "shifts": [{"from": "free AlMe2Cl's C bonded to 3 H and Al", "eV": {"r²SCAN": -1.34, "HSE06": -1.31, "PBEsol": -1.35}, "initial-state_part_in_r²SCAN_eV": 0.01, "final-state_part_in_r²SCAN_eV": -1.35}], "in_r²SCAN": {"bader_charge_without_and_with_the_hole_e": [-0.76, -1.37], "species'_gain_of_bader_electrons_with_the_hole": 0.15, "correction_for_the_hole's_images_already_included_eV": 2.64}}, {"line": "C 1s", "atom": "C4", "which_is": "C in AlMe2Cl, bonded to 3 H and Al", "atoms_like_it_with_itself": 1, "bond_lengths_ang": {"H": [1.09, 1.09, 1.09], "Al": [1.94]}, "height_over_the_clean_face's_outermost_heavy_atom_ang": 3.0, "binding_energy_eV": {"r²SCAN": 288.29, "HSE06": 288.35, "PBEsol": 288.4}, "shifts": [{"from": "free AlMe2Cl's C bonded to 3 H and Al", "eV": {"r²SCAN": -1.62, "HSE06": -1.6, "PBEsol": -1.59}, "initial-state_part_in_r²SCAN_eV": -0.66, "final-state_part_in_r²SCAN_eV": -0.96}], "in_r²SCAN": {"bader_charge_without_and_with_the_hole_e": [-0.75, -1.36], "species'_gain_of_bader_electrons_with_the_hole": 0.11, "correction_for_the_hole's_images_already_included_eV": 2.85}}, {"line": "Zr 3d5/2", "atom": "Zr5", "which_is": "surface Zr bonded to 6 O, and to Cl of the species", "atoms_like_it_with_itself": 1, "bond_lengths_ang": {"O": [2.1, 2.13, 2.13, 2.15, 2.16, 2.22], "species Cl": [2.72]}, "height_over_the_clean_face's_outermost_heavy_atom_ang": -1.3, "binding_energy_eV": {"r²SCAN": 186.82, "HSE06": 186.86, "PBEsol": 186.48}, "shifts": [{"from": "the substrate's own line", "eV": {"r²SCAN": 0.08, "HSE06": 0.1, "PBEsol": 0.05}, "initial-state_part_in_r²SCAN_eV": 0.07, "final-state_part_in_r²SCAN_eV": 0.01}], "in_r²SCAN": {"bader_charge_without_and_with_the_hole_e": [2.63, 2.66], "correction_for_the_hole's_images_already_included_eV": 2.22}}, {"line": "O 1s", "atom": "O6", "which_is": "surface O bonded to 2 Zr, and to Al of the species", "atoms_like_it_with_itself": 1, "bond_lengths_ang": {"Zr": [2.07, 2.14], "species Al": [1.76]}, "height_over_the_clean_face's_outermost_heavy_atom_ang": 0.0, "binding_energy_eV": {"r²SCAN": 535.12, "HSE06": 535.11, "PBEsol": 535.26}, "shifts": [{"from": "the substrate's own line", "eV": {"r²SCAN": -0.03, "HSE06": -0.07, "PBEsol": -0.08}, "initial-state_part_in_r²SCAN_eV": -0.54, "final-state_part_in_r²SCAN_eV": 0.51}], "in_r²SCAN": {"bader_charge_without_and_with_the_hole_e": [-1.45, -0.87], "correction_for_the_hole's_images_already_included_eV": 2.36}}, {"line": "Zr 3d5/2", "atom": "Zr7", "which_is": "surface Zr bonded to 6 O, and to C of the species", "atoms_like_it_with_itself": 1, "bond_lengths_ang": {"O": [2.04, 2.06, 2.14, 2.17, 2.23, 2.28], "species C": [2.85]}, "height_over_the_clean_face's_outermost_heavy_atom_ang": -0.9, "binding_energy_eV": {"r²SCAN": 186.88, "HSE06": 186.95, "PBEsol": 186.53}, "shifts": [{"from": "the substrate's own line", "eV": {"r²SCAN": 0.15, "HSE06": 0.18, "PBEsol": 0.11}, "initial-state_part_in_r²SCAN_eV": 0.12, "final-state_part_in_r²SCAN_eV": 0.03}], "in_r²SCAN": {"bader_charge_without_and_with_the_hole_e": [2.65, 2.67], "correction_for_the_hole's_images_already_included_eV": 2.28}}], "agreement_of_the_functionals": {"shifts_whose_sign_they_agree_on": 5, "shifts_whose_sign_they_disagree_on": 0, "other_shifts_within_0.1_eV_of_zero_in_one_or_more": 2, "their_mean_span": "0.04 eV, or 4% of the shifts' mean size"}, "clean_face's_top_atoms'_binding_energies_in_r²SCAN_eV": ["O bonded to 2 Zr, 0.0 Å deep: 534.21", "Zr bonded to 6 O, 1.4 Å deep: 186.75", "O bonded to 3 Zr, 0.4 Å deep: 534.88", "Zr bonded to 7 O, 1.4 Å deep: 186.50", "O bonded to 4 Zr, 2.1 Å deep: 535.05", "O bonded to 3 Zr, 0.9 Å deep: 534.73", "O bonded to 3 Zr, 2.5 Å deep: 534.99"], "structure": {"about": "In Å, with z along the outward normal. The atoms with lines are numbered, and the rest of the species and the slab's nearest atoms follow.", "cell_ang": [[11.97, 0.0, 0.0], [-4.981, 11.115, 0.0], [0.0, 0.0, 23.0]], "atoms": ["Al1 0.00 0.00 0.00", "Cl2 1.22 1.93 -0.27", "C3 -1.92 0.53 0.29", "C4 0.89 -1.02 1.39", "Zr5 1.51 2.32 -2.95", "O6 -0.05 -0.71 -1.61", "Zr7 -1.78 0.15 -2.53", "H 1.92 -1.28 1.09", "H 0.38 -1.96 1.59", "H 0.96 -0.48 2.34", "H -2.78 0.07 -0.22", "H -2.13 1.60 0.36", "H -2.03 0.12 1.30", "O -0.82 -0.77 -4.07", "O -0.51 1.74 -2.81", "Zr 0.97 -1.65 -3.15", "O 2.70 3.89 -3.74", "O 1.93 0.32 -3.56", "O 0.35 4.11 -2.74", "O 3.51 1.90 -2.28", "O -3.56 0.20 -3.77", "O 1.13 2.26 -5.13", "O -2.88 2.05 -2.12", "O -2.93 -1.79 -2.15", "O -0.27 -3.25 -2.69", "O 2.79 -1.70 -2.09", "Zr 2.27 0.43 -5.67", "Zr -1.67 3.57 -2.83", "Zr -4.81 -1.39 -3.05", "Zr 2.43 3.87 -5.90", "Zr 1.58 5.79 -3.05", "Zr 4.61 3.82 -2.54", "Zr 4.00 -0.13 -2.79", "O 3.57 2.00 -5.84"]}, "run_times": ["the ground state of a slab in VASP, in PBEsol and then r²SCAN and then HSE06, with its answer to a field (118 atoms): 2,717 s on 16 vCPUs (AMD EPYC).", "a core hole of a slab in VASP, in PBEsol and then r²SCAN and then HSE06, 7 runs (118 atoms): 1,262 to 1,746 s each on 16 vCPUs (AMD EPYC, Intel Xeon)."]}